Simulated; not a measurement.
{"formula": "LaUZn2Sb2O2", "space_group": "P4mm", "property": "a calculation that gave no result", "of": {"calculation": "an absorption spectrum", "settings": {"gap": "HSE06", "wavelength": 589, "thickness": 500}}, "method": {"name": "an absorption spectrum, for the crystal as relaxed in r²SCAN", "program": "dft"}, "notes": ["The remaining notes are on the crystal's structure and ground state.", "A partly filled 5f shell has several states in r²SCAN, and a calculation can end in one that is up to 0.1 eV per atom above the lowest, with another gap and another ranking of the magnetic orders. In our tests, r²SCAN's volumes for metals with moments on uranium ran from 4% too small to 7% too large.", "r²SCAN can choose the wrong magnetic order, or give one to a crystal that really has none."], "caution": "The crystal's structure or ground state is in some doubt; see the notes after the results.", "structure": {"cell": {"a": 4.169, "c": 9.593}, "sites": [["La", "1a", 0, 0, 0], ["U", "1b", 0.5, 0.5, 0.2469], ["Zn", "2c", 0.5, 0, 0.6217], ["Sb", "1a", 0, 0, 0.4419], ["Sb", "1b", 0.5, 0.5, 0.8041], ["O", "2c", 0.5, 0, 0.1292]], "relaxed_in": "r²SCAN", "starting_structure": "a calculated one from the Open Quantum Materials Database"}, "ground_state": {"method": "r²SCAN", "program": "dft", "energy_above_hull_meV_per_atom": 56, "magnetic_order": "antiferromagnetic", "kind_of_order_is_decided_in_this_method": false}, "notes_on_the_results": {"notes": ["It was stopped before it finished.", "The remaining notes are on the crystal's structure and ground state.", "The ground state's moments on uranium are the spins alone, without the orbital moments that spin–orbit coupling brings. The real moments on uranium, and their order, may be quite different, and in many such metals they vanish.", "The magnetic order is undecided, since the lowest states are too close to rank with confidence.", "In its magnetic order, a distortion shifts atoms by up to 0.03 Å, which is averaged out in the structure that is given.", "In r²SCAN, a gap as narrow as this crystal's is often half the real one, or less."]}, "run_times": {"this_calculation": ["r²SCAN single point with independent-particle optics, unfinished (32 atoms, 160 k-points, 223 empty bands, spin-polarised): 5.0 h on 16 vCPUs (Intel Xeon)."]}}